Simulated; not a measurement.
{"property": "binding energies and charge levels of a defect pair", "host": "germanium", "formula": "Ge", "space_group": "Fd-3m", "defect": "Al on a site of Ge next to an interstitial O", "symbol": "Al_Ge–O_i", "method": "The defects' values and the gaps are calculated by DFT, and not measured. The main ones are the hybrid HSE06's, with r²SCAN's beside them where those were obtained. The program is the DFT code, a plane-wave PAW code, at 420 eV, with one mean-value k-point in each supercell. In every functional the cell is held at r²SCAN's lattice, and the host's sites and the distances between them are r²SCAN's. At each charge r²SCAN relaxed many starts in the small cell (sites, bonds made or broken, spins and random moves), and the best of those in the main cell. HSE06 then relaxed the best few at the charges that might be stable, with further starts where a carrier might settle on one atom. In the main cell the lowest states' energies add r²SCAN's change from that k-point to a 2×2×2 mesh. Charged cells have Kumagai and Oba's correction (Phys. Rev. B 89, 195205), by our own code, with the static permittivity. Band edges are the perfect crystal's in the same functional, a hybrid's from a coarse mesh plus r²SCAN's change to a fine one, and they aren't shifted to the measured gap. As a check of the size, r²SCAN's lowest structures were relaxed again in the large cell. There is no spin–orbit coupling, dispersion term or vibrational energy. Each run's spin is collinear and fixed. Open shells with no net spin were tried only on dangling bonds in a covalent crystal, or where some moments had turned over by themselves. Holes on separate anions were mostly tried only with parallel spins, so their net spin is undecided.", "known_error": "Against 60 measured levels of pairs, most of them in Si and none a deep one in an oxide, this method's HSE06 missed by 0.09 eV on average and by at most 0.42, so close levels or spins may be in the wrong order, and 14 of the 60 came out metastable or at or beyond a band's edge. Against 18 measured binding energies HSE06 missed by 0.21 eV on average and by at most 0.74, nearly always binding too strongly. Other functionals' values weren't checked against measurements. Levels in wide-gap oxides and nitrides are probably less sure, since they move with the share of exact exchange. The large cell moved about 95% of r²SCAN's levels and bindings by 0.09 eV or less, though it tends to move a layered host's further. Searching 61 defects again, with three times the random moves, found a lower state in HSE06 for 5 of them, by 0.2 to 0.5 eV, and at 7 of 183 stable charges.", "definitions": "The two parts are nearest neighbours of their kinds of site, and an interstitial lies beside its partner or on an atom beside it. A binding energy is the separate parts' energy less the pair's, so it's positive where they attract. At a fixed charge the parts share it in the cheapest way that their counted states allow, which may leave a hole (h⁺) or an electron (e⁻) to the crystal. At a given Fermi level each has its own stable charge, and electrons come and go at that level. A neutral defect is the lowest of its neutral state and its charged ones with their carriers given to the crystal, at the band's edge or self-trapped. Each charge has the lowest sites, shape and spin that were found for it, so a level may join states on unlike sites. Levels are thermodynamic. Stable charges, structures and unlabelled values are HSE06's. A level at or just beyond an edge is of a localised state, and may lie inside the real gap, above all where HSE06's is too narrow. Another functional's values are for the same charges, from its own valence band, and may lie outside its own gap. They're left out where no such state was obtained in it, or its lowest isn't counted. A state isn't counted if a carrier has over 30% of its weight spread on the far half of the atoms, so shallow, hydrogen-like levels are missing, and such a donor or acceptor shows as charged across the gap. Nor is one in which the host breaks down at an extreme charge, by joining its anions with more holes than the parts bring or by further atoms leaving their sites, though most that have a milder charge's shape do count, as do most pairs with v_O at +2. Such states weren't searched in full. A state's energy is its cell's less the perfect cell's, with its electrons exchanged at the valence band's top and no reservoir for its atoms. Its nearest atoms are in Å from its middle. An atom's moment is the spin in its share of the cell, which can be a neighbour's dangling bond's. A small v is a vacancy.", "notes_with_values_in_HSE06_unless_they_name_another_method": [], "band_gap_eV": {"HSE06": 0.75, "r2SCAN": 0.35}, "binding_energies": {"at_fixed_charge": [{"reaction": "Al_Ge(-1) + O_i(0) → Al_Ge–O_i(-1)", "binding_eV": {"HSE06": 0.72, "r2SCAN": 0.76, "r2SCAN_in_the_large_cell": 0.76}}], "by_fermi_level_in_HSE06": [{"fermi_level": "the valence band's top", "reaction": "Al_Ge(-1) + O_i(0) → Al_Ge–O_i(-1)", "binding_eV": {"HSE06": 0.72}}, {"fermi_level": "mid-gap", "reaction": "Al_Ge(-1) + O_i(0) → Al_Ge–O_i(-1)", "binding_eV": {"HSE06": 0.72}}, {"fermi_level": "the conduction band's bottom", "reaction": "Al_Ge(-1) + O_i(0) → Al_Ge–O_i(-1)", "binding_eV": {"HSE06": 0.72}}], "between_neutral_defects_in_HSE06": {"binding_eV": {"HSE06": 0.72}, "with_their_carriers_in_the_crystal": ["Al_Ge–O_i(-1)", "Al_Ge(-1)"]}}, "stable_charges_in_HSE06": [-1], "charge_transition_levels": [], "parts_alone": {"Al_Ge": {"stable_charges_in_HSE06": [-1], "charge_transition_levels": []}, "O_i": {"stable_charges_in_HSE06": [0], "charge_transition_levels": []}}, "states": [{"method": "HSE06, with r²SCAN's change to the finer mesh in its energy", "charge": 1, "stable_for_fermi_levels_eV": null, "net_spin_μB": 0, "structure": "One Al lies 0.55 Å from a 4-fold site of Ge, with 1 O at 1.74 Å and 4 Ge at 2.39 to 2.98 Å. One O lies between the sites, with 1 Al at 1.74 Å and 2 Ge at 1.98 to 2.01 Å. Those two atoms are 1.74 Å apart.", "energy_eV": {"HSE06": 3192.253}, "of_which_Kumagai_Oba_correction_eV": 0.067}, {"method": "HSE06, with r²SCAN's change to the finer mesh in its energy", "charge": -1, "stable_for_fermi_levels_eV": [0.0, 0.75], "net_spin_μB": 0, "structure": "One Al lies 0.32 Å from a 4-fold site of Ge, with 1 O at 1.69 Å and 3 Ge at 2.42 to 2.44 Å. One O lies between the sites, with 1 Al at 1.69 Å and 1 Ge at 1.74 Å. Those two atoms are 1.69 Å apart.", "energy_eV": {"HSE06": 3191.869}, "of_which_Kumagai_Oba_correction_eV": 0.077, "nearest_atoms": ["Al -0.35 -0.68 -0.35", "O 0.35 0.68 0.35", "Ge 1.52 1.21 1.52", "Ge -1.71 0.80 -1.70", "Ge 1.26 -2.02 -1.59", "Ge -1.60 -2.02 1.26", "Ge 2.84 2.42 -0.11", "Ge -0.12 2.42 2.84"]}], "search": {"charges_tried": [-3, -2, -1, 0, 1, 2, 3], "r2SCAN_relaxations_in_the_small_cell": 385, "r2SCAN_relaxations_in_the_main_cell": 22, "HSE06_relaxations": 3}, "host_crystal": {"lattice": "relaxed in r²SCAN", "primitive_cell_Å": ["0.0000 2.8377 -2.8377", "-2.8373 -2.8377 0.0000", "0.0000 2.8377 2.8377"], "atoms_Å": ["Ge -2.1280 0.7094 -2.1283", "Ge -0.7093 2.1283 2.1283"], "static_permittivity_in_r2SCAN_xx_yy_zz": [17.6, 17.6, 17.6], "supercells": {"small": {"atoms": 64, "nearest_image_Å": 11.3}, "main": {"atoms": 216, "nearest_image_Å": 17.0, "matrix": [[3, 6, 3], [3, 0, 3], [3, 0, -3]], "k_point": [0.23, -0.23, -0.25]}, "large": {"atoms": 440, "nearest_image_Å": 23.7}}}, "run_times": ["search of many r²SCAN relaxations, four at a time, in the small cell, 12 runs (64 to 65 atoms): 490 to 2,198 s each on 16 vCPUs (AMD EPYC).", "r²SCAN relaxation, in the main cell: 79 s on 32 vCPUs (AMD EPYC).", "r²SCAN relaxation, in the main cell, 22 runs: 7 to 25 s each on one H100.", "HSE06 band edges, in the primitive cell (2 atoms): 10 s on 32 vCPUs (AMD EPYC).", "r²SCAN band edges, in the primitive cell, 2 runs (2 atoms): 6 to 20 s each on 32 vCPUs (AMD EPYC).", "HSE06 relaxation, in the main cell, 4 runs: 16 to 23 s each on one H100.", "r²SCAN single point, in the main cell on 2×2×2 k-points: 239 s on 32 vCPUs (AMD EPYC).", "r²SCAN single point, in the main cell on 2×2×2 k-points, 10 runs: 11 to 20 s each on one H100.", "r²SCAN single point, in the main cell, 3 runs: 5 s each on one H100.", "r²SCAN relaxation, in the large cell, 2 runs: 14 to 17 s each on one H100."]}